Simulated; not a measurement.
{"formula": "Pt3Cd", "space_group": "Pm-3m", "property": "relaxed structure and formation energy", "method": {"name": "r²SCAN", "program": "our DFT code", "known_error": "On alloys and other crystals with few anions or none in our tests, it missed measured formation enthalpies by 0.05 eV per atom and volumes by 1.5% on average. Its competing phases and elements may have used one too. Put on one zero, their energies agreed within 0.13 meV per atom in nine of ten, but about one magnetic run in fifty ended in another state."}, "notes": ["A learned potential took the relaxation's first steps, and DFT finished it. No distortion of lower symmetry was looked for, except any that an order of spins or orbitals brings, so the crystal may be unstable against one.", "The values with spin–orbit coupling rest on a further run, with no atom moved. All the others leave it out. In our tests on six compounds, our DFT code and VASP differed by 0.01 eV per atom on average in the coupling's effect on the formation energy.", "The hull is built from a list of measured and predicted phases of these elements, in the same method. Most of those were relaxed by a learned potential and then loosely by DFT, which in a few left the potential's cell as it was.", "In our tests the cohesive energies of 22 transition metals missed by 0.4 eV per atom on average, and a compound carries its elements' errors in proportion.", "The states at the Fermi level are averaged over about 0.1 eV.", "The formation energy is relative to fcc Pt and hcp Cd.", "The relaxed crystal is itself among the listed phases, one from the Materials Project."], "values": {"formation_energy_eV_per_atom": -0.238, "energy_above_hull_meV_per_atom": 0, "cohesive_energy_eV_per_atom": 4.77, "band_gap_eV": 0.0, "states_at_fermi_level_per_eV_per_atom": 0.99, "unenhanced_sommerfeld_coefficient_mJ_per_K2_per_mol_of_atoms": 2.33, "density_g_per_cm3": 18.05, "volume_Å3_per_atom": 16.04, "magnetic_order": "none", "formation_energy_with_spin_orbit_eV_per_atom": -0.21, "band_gap_with_spin_orbit_eV": 0.0, "states_at_fermi_level_with_spin_orbit_per_eV_per_atom": 0.88, "dimensions_of_bonding": 3, "is_polar": false, "nearest_neighbours_Å": {"Pt–Cd": 2.83, "Pt–Pt": 2.83}, "neighbours": {"Pt": "8 Pt at 2.83 Å and 4 Cd at 2.83 Å [cuboctahedron]", "Cd": "12 Pt at 2.83 Å [cuboctahedron]"}, "lowest_mixture_of_other_formulas": [{"formula": "Pt7Cd", "space_group": "Fm-3m", "share_of_atoms": 0.667, "formation_energy_eV_per_atom": -0.144, "structure_is_from": "OQMD"}, {"formula": "PtCd", "space_group": "P4/mmm", "share_of_atoms": 0.333, "formation_energy_eV_per_atom": -0.403, "structure_is_from": "the Materials Project"}], "energy_above_that_mixture_meV_per_atom": -8}, "structure": {"cell": {"a": 4.004}, "sites": [["Pt", "3c", 0, 0.5, 0.5], ["Cd", "1a", 0, 0, 0]], "relaxed_in": "r²SCAN", "before_relaxation": {"source": "a calculated one from the Materials Cloud three-dimensional crystals database, as copied in the data set Massive Atomic Diversity", "space_group": "Pm-3m", "cell": {"a": 3.975}, "sites": [["Pt", "3c", 0, 0.5, 0.5], ["Cd", "1a", 0, 0, 0]]}}, "notes_on_the_results": {"notes": ["Another structure of this formula, one from the Materials Project in space group Cmmm, lies 4 meV per atom below the crystal, which counts as a tie, and has nearly the same volume.", "No lower state came from starting with parallel or opposed spins."]}, "run_times": {"relaxation_and_ground_state": ["Our DFT code, r²SCAN single point, 11 runs: from 3 s (4 atoms, 128 k-points, spin-polarised) to 25 s (8 atoms, 432 k-points, spin-polarised, light settings) on 4 vCPUs, summing to 88 s.", "Our DFT code, r²SCAN relaxation (4 atoms, 9×9×9 k-mesh, 4 steps): 9 s on 4 vCPUs (Intel Xeon Platinum 8488C).", "Our DFT code, r²SCAN relaxation (4 atoms, 3,456 k-points, 5 steps): 3 s on one H100 GPU.", "Our DFT code, r²SCAN single point with band energies (4 atoms, 686 k-points, bands at 140 k-points): 6 s on 4 vCPUs (Intel Xeon 6975P-C).", "Our DFT code, r²SCAN single point with density of states (4 atoms, 2,000 k-points): 9 s on 4 vCPUs (Intel Xeon Platinum 8488C).", "Our DFT code, r²SCAN+SOC single point with density of states (4 atoms, 2,000 k-points): 20 s on 4 vCPUs (Intel Xeon 6975P-C).", "Together these used 8.8 vCPU-minutes and 3 s of an H100."]}}